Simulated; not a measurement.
{"material": "amorphous Si₂N₂O", "defect": "Cl in place of N", "method": "These results are calculated by density functional theory, in the hybrid HSE06 unless a key names another functional. The film is modelled by 6 periodic cells, with no surface, which were chosen from 32 for a low energy, a wide gap and few dangling bonds. First the learned potential PET-MAD-S 1.6 quenched 1 from the melt at about 60 K/ps, with springs to keep hot anions from pairing; learned NEP potentials quenched 5 from the melt at about 4 K/ps and a chosen density, with springs against gas molecules, and the learned PET-MAD-S 1.6 annealed those. r²SCAN then aged each by keeping whichever of over 100 local disturbances lowered it, and r²SCAN+rVV10 relaxed it to zero stress. Plain r²SCAN then relaxed its atoms once more. Each site is a random N atom of a cell. The film only relaxes about the defect, and isn't melted or annealed with it, so an impurity that was there during growth may be bonded otherwise. Our plane-wave PAW DFT code relaxed each charge at fixed volume and spin, first in r²SCAN (500 eV) from distorted starts and from the neighbouring charges' structures, and then in HSE06 (450 eV) from the best of those, at the k-point (¼, ¼, ¼), with Γ too for the band edges. Spin–orbit coupling and zero-point motion are left out. Charged cells have Kumagai and Oba's correction, and vertical levels that of Gake et al., both in our own code, with the film's dielectric constants from perturbation theory in r²SCAN, at Γ in one to three of its cells.", "known_error": "In our tests, mostly on vacancies, H and main-group guests in oxides and nitrides, a site's thermodynamic level in HSE06 moved by 0.05 eV in VASP at the same structures (root mean square), by 0.2 in a cell four times as large, and by 0.2 with 60% more starts, which moved a mean of six sites by 0.1. Most hardly moved, and a few by 1 eV or more. Those starts moved HSE06's vertical levels by 0.4 eV, and formation energies in both HSE06 and r²SCAN by 0.2, apart from two sites in Si₃N₄. Where we compared them, HSE06's gaps of such cells lay from about 1.5 eV under measured ones (SiO₂ and AlN) to about 1 over (Nb₂O₅), so whether a level near an edge is in a real film's gap isn't settled.", "check_against_measurements": "We found no measured level of an identified defect in an amorphous nitride. In HSE06, eleven vertical levels in amorphous oxides were 0.9 eV from measured absorption, photoemission and detrapping energies (root mean square), which misses our bar of 0.6, though an absorption also has the attraction that these leave out. The error in a change was 1.2 eV, against 2.1 for predicting none. HSE06's thermodynamic levels in two silicate glasses failed against redox potentials in melts: under 80% of pairs were in order, and changes were worse than predicting none. A melt compensates each charge and these cells don't, and the errors follow the defect's charge, by about 1 eV for each unit.", "warnings": ["Some of these results are doubtful; see the notes after them."], "definitions": "A level is the Fermi level at which two relaxed charges are equal in energy, whatever barrier lies between them. A vertical level keeps the atoms of its first charge, and has no attraction between electron and hole. Each method's edges are its own highest filled and lowest empty levels of the same cell with nothing added. They can be tail states, and they and the film's own traps can lie on the miscoordinated atoms that a fast quench leaves. U is the level at which a charge gains an electron less that at which it loses one. It is given only at sites where every carrier is on or beside the defect, so its mean needn't be the difference of the mean levels. A carrier counts as spread if under about half of it lies in a sphere of 15 atoms' volume. So small a cell can't hold a shallow, hydrogen-like state. A state with no unpaired electron is spin-restricted. Each method has its own state of each charge, which is the lowest that it found, except that one with a spread carrier has to be 0.7 eV lower to count, and one with a carrier trapped elsewhere 0.5 eV. Charges that weren't tried can be lower, as the film itself can trap further carriers. A bond is any contact within 0.45 Å of the covalent radii's sum that no third atom bridges at over 80°. Formation energies have the Fermi level at the method's own valence edge, and exchange atoms with Cl₂ molecules and N₂ molecules. They leave out what the glass itself gained, where undoing the defect shows a gain. An atom's spin or share is that in its Voronoi cell.", "charges_tried": ["+2", "+1", "0", "−1"], "site": "6 of 6", "place_angstrom": [8.04, 8.15, 4.47], "bonds_of_the_N_that_was_there_in_r2scan": "Si at 1.72, Si at 1.75, Si at 1.77 Å", "the_host_cells_atoms_by_number_of_bonds_in_r2scan": {"N": {"3": 44}, "O": {"2": 20, "3": 2}, "Si": {"4": 42, "5": 2}}, "structure_before_relaxing_made_from_the_r2scan_host": {"lattice_angstrom": [[10.602, 0.083, -0.054], [0.084, 11.062, -0.032], [-0.054, -0.032, 10.816]], "positions_angstrom": {"N1": [1.18, 4.73, 6.43], "N2": [1.58, 5.72, 3.87], "N3": [7.95, 3.45, 2.6], "N4": [6.39, 2.63, 0.89], "N5": [0.71, 10.54, 4.69], "N6": [7.68, 6.04, 6.36], "N7": [5.09, 1.87, 3.32], "N8": [0.5, 0.35, 10.41], "N9": [1.75, 10.67, 7.6], "N10": [3.73, 3.99, 5.15], "N11": [10.57, 3.55, 3.62], "N12": [10.17, 7.51, 6.52], "N13": [0.47, 1.92, 6.33], "N14": [1.13, 6.64, 10.46], "N15": [5.77, 1.3, 9.47], "N16": [9.42, 2.08, 1.14], "N17": [5.32, 9.5, 9.59], "N18": [10.58, 5.58, 1.64], "N19": [3.13, 9.51, 5.32], "N20": [6.38, 7.42, 2.72], "N21": [7.07, 0.59, 7.64], "N22": [2.62, 10.17, 10.61], "N23": [6.09, 7.38, 8.45], "N24": [5.72, 9.97, 3.44], "N25": [0.22, 8.9, 9.09], "N26": [7.38, 8.5, 0.16], "N27": [8.34, 10.9, 10.56], "N28": [8.08, 9.09, 7.98], "N29": [3.73, 8.57, 7.42], "N30": [8.54, 4.3, 10.58], "N31": [3.04, 10.73, 2.77], "N32": [9.77, 10.49, 6.89], "N33": [2.86, 6.34, 1.61], "N34": [1.71, 4.02, 0.22], "N35": [4.87, 0.29, 1.04], "N36": [4.46, 8.61, 1.33], "N37": [9.27, 6.07, 4.09], "N38": [8.59, 10.11, 2.65], "N39": [3.58, 7.42, 9.87], "N40": [3.68, 2.65, 10.72], "N41": [8.71, 1.93, 9.42], "N42": [9.44, 1.37, 3.97], "N43": [8.12, 6.32, 1.61], "O44": [0.46, 10.69, 2.09], "O45": [4.87, 2.58, 7.28], "O46": [5.35, 7.4, 5.78], "O47": [2.03, 2.79, 8.4], "O48": [5.41, 4.29, 3.02], "O49": [7.57, 10.56, 5.29], "O50": [3.0, 5.02, 9.05], "O51": [4.33, 0.14, 7.2], "O52": [5.16, 5.25, 7.16], "O53": [7.67, 3.92, 7.96], "O54": [6.46, 3.69, 5.6], "O55": [5.51, 6.3, 0.45], "O56": [1.63, 7.01, 8.02], "O57": [2.65, 6.65, 5.86], "O58": [9.03, 3.58, 5.77], "O59": [1.61, 8.43, 3.27], "O60": [1.81, 1.58, 1.53], "O61": [2.93, 3.52, 2.62], "O62": [3.9, 7.56, 3.81], "O63": [10.26, 3.92, 8.35], "O64": [10.0, 8.79, 0.72], "O65": [9.3, 6.73, 10.06], "Si66": [0.99, 6.46, 6.71], "Si67": [0.83, 3.27, 7.41], "Si68": [1.46, 5.56, 0.87], "Si69": [4.6, 0.22, 2.77], "Si70": [0.49, 0.11, 6.39], "Si71": [4.19, 3.35, 3.59], "Si72": [10.58, 5.25, 3.33], "Si73": [7.97, 6.9, 3.22], "Si74": [5.02, 3.87, 6.34], "Si75": [5.09, 8.48, 2.91], "Si76": [1.33, 10.3, 9.33], "Si77": [4.08, 7.1, 0.64], "Si78": [2.56, 2.9, 1.18], "Si79": [10.09, 2.6, 5.0], "Si80": [8.82, 3.58, 9.04], "Si81": [7.42, 0.81, 9.34], "Si82": [8.55, 9.61, 0.88], "Si83": [2.66, 3.58, 9.68], "Si84": [7.76, 4.31, 6.38], "Si85": [2.15, 9.88, 3.95], "Si86": [10.47, 7.86, 10.28], "Si87": [4.6, 8.18, 8.77], "Si88": [8.03, 3.11, 0.84], "Si89": [3.24, 10.12, 6.94], "Si90": [9.8, 8.94, 7.67], "Si91": [5.43, 1.14, 7.81], "Si92": [4.38, 9.95, 0.17], "Si93": [2.38, 5.04, 5.22], "Si94": [8.05, 10.49, 6.83], "Si95": [1.72, 11.09, 1.07], "Si96": [9.41, 2.57, 2.75], "Si97": [3.81, 7.97, 5.78], "Si98": [6.9, 8.67, 9.28], "Si99": [6.31, 2.99, 2.57], "Si100": [2.34, 6.48, 9.31], "Si101": [8.84, 7.02, 5.48], "Si102": [10.1, 10.91, 3.35], "Si103": [6.14, 6.57, 6.96], "Si104": [2.43, 7.05, 3.11], "Si105": [5.16, 1.74, 0.12], "Si106": [7.42, 9.69, 3.92], "Si107": [9.22, 5.72, 0.52], "Si108": [6.75, 7.16, 1.07], "Si109": [9.57, 1.02, 10.62], "Cl110": [8.04, 8.15, 4.47]}}, "gap_in_hse06_ev": 4.62, "gap_in_r2scan_ev": 3.67, "levels": [{"charges": "+2/+1", "above_valence_edge_in_hse06_ev": 1.32, "below_conduction_edge_in_hse06_ev": 3.3, "above_valence_edge_in_r2scan_ev": 0.63, "notes_on_hse06": ["Here a carrier lies mainly on the film's atoms beyond the defect's first neighbours at charge +1, in a trap that the film has anyway or that the defect made."]}, {"charges": "+1/0", "above_valence_edge_in_hse06_ev": 2.72, "below_conduction_edge_in_hse06_ev": 1.9, "above_valence_edge_in_r2scan_ev": 2.13, "notes_on_hse06": ["Here a carrier lies mainly on the film's atoms beyond the defect's first neighbours at charge +1, in a trap that the film has anyway or that the defect made."]}, {"charges": "0/−1", "above_valence_edge_in_hse06_ev": 3.47, "below_conduction_edge_in_hse06_ev": 1.15, "above_valence_edge_in_r2scan_ev": 2.55, "notes_on_hse06": ["Here the spin changes on the atoms beside the Cl, and hardly on the Cl itself."]}], "states_in_hse06": [{"charge": "+2", "unpaired_electrons": 0, "lowest_of_the_charges_tried_at_fermi_levels": "below 1.32 eV", "formation_energy_in_hse06_ev": -1.72, "formation_energy_in_r2scan_ev": -0.49, "correction_included_in_hse06_ev": 0.96, "bonds_of_the_added_Cl": "Si at 2.02 Å", "unpaired_electrons_tried_in_either_method": [0], "starts": {"HSE06": 1, "r²SCAN": 10}, "largest_force_ev_per_angstrom": 0.025, "relaxed_positions_of_atoms_that_moved_over_0.15_angstrom": {"N3": [7.92, 3.54, 2.84], "N7": [5.06, 2.0, 3.23], "N8": [0.34, 0.66, 9.88], "N11": [10.64, 3.41, 3.57], "N12": [10.18, 7.25, 6.73], "N20": [6.61, 8.12, 3.01], "N22": [2.48, 10.24, 10.69], "N24": [5.52, 10.26, 3.48], "N31": [2.95, 10.84, 2.83], "N32": [9.71, 10.33, 6.81], "N35": [4.75, 0.39, 1.01], "N36": [4.32, 8.75, 1.42], "N37": [9.31, 5.6, 4.22], "N38": [8.52, 10.23, 2.58], "N41": [8.4, 2.08, 9.59], "N43": [7.98, 6.12, 1.75], "O49": [7.42, 9.98, 5.26], "O55": [5.55, 6.52, 0.99], "O56": [1.75, 7.08, 8.07], "O60": [1.76, 1.6, 1.35], "O65": [9.26, 6.81, 10.21], "Si66": [1.07, 6.37, 6.87], "Si69": [4.51, 0.39, 2.74], "Si72": [10.76, 5.11, 3.34], "Si73": [8.12, 5.19, 3.11], "Si75": [4.99, 8.7, 2.97], "Si77": [4.08, 7.19, 0.78], "Si88": [8.04, 2.91, 0.35], "Si94": [7.98, 10.27, 6.78], "Si95": [1.92, 11.07, 1.39], "Si101": [9.05, 6.74, 5.51], "Si106": [7.19, 9.7, 3.64], "Si108": [6.85, 7.37, 1.47], "Cl110": [9.35, 8.29, 4.25]}}, {"charge": "+1", "unpaired_electrons": 1, "carriers": "some trapped elsewhere in the film", "lowest_of_the_charges_tried_at_fermi_levels": "above 1.32 eV and below 2.72 eV", "formation_energy_in_hse06_ev": -0.39, "formation_energy_in_r2scan_ev": 0.14, "correction_included_in_hse06_ev": 0.39, "bonds_of_the_added_Cl": "Si at 2.04 Å", "atoms_with_most_spin": [{"atom": "Si73", "spin": 0.65, "from_the_added_atom_angstrom": 3.5, "bonds": "N at 1.72, N at 1.77, N at 1.79 Å"}], "unpaired_electrons_tried_in_either_method": [1], "starts": {"HSE06": 2, "r²SCAN": 21}, "largest_force_ev_per_angstrom": 0.026, "relaxed_positions_of_atoms_that_moved_over_0.15_angstrom": {"N3": [7.91, 3.57, 2.78], "N8": [0.31, 0.65, 9.86], "N11": [10.62, 3.41, 3.57], "N12": [10.2, 7.27, 6.72], "N20": [6.61, 8.14, 2.98], "N22": [2.46, 10.23, 10.68], "N24": [5.5, 10.26, 3.48], "N31": [2.93, 10.84, 2.82], "N32": [9.71, 10.34, 6.81], "N35": [4.73, 0.38, 1.01], "N36": [4.3, 8.75, 1.41], "N37": [9.35, 5.61, 4.24], "N38": [8.51, 10.24, 2.58], "N41": [8.39, 2.09, 9.62], "N43": [8.03, 6.15, 1.78], "O48": [5.37, 4.36, 2.87], "O49": [7.39, 10.03, 5.27], "O55": [5.56, 6.53, 0.98], "O56": [1.77, 7.08, 8.07], "O60": [1.73, 1.58, 1.31], "O65": [9.28, 6.79, 10.22], "Si66": [1.08, 6.38, 6.87], "Si69": [4.5, 0.39, 2.74], "Si72": [10.73, 5.12, 3.35], "Si73": [7.91, 5.3, 3.27], "Si75": [4.99, 8.7, 2.96], "Si77": [4.09, 7.18, 0.78], "Si88": [8.04, 2.94, 0.41], "Si94": [7.97, 10.28, 6.78], "Si95": [1.91, 11.05, 1.38], "Si101": [9.06, 6.71, 5.52], "Si106": [7.18, 9.71, 3.64], "Si108": [6.89, 7.36, 1.47], "Cl110": [9.29, 8.32, 4.29]}}, {"charge": "0", "unpaired_electrons": 0, "carriers": "on or beside the defect", "lowest_of_the_charges_tried_at_fermi_levels": "above 2.72 eV and below 3.47 eV", "formation_energy_in_hse06_ev": 2.32, "formation_energy_in_r2scan_ev": 2.27, "bonds_of_the_added_Cl": "Si at 2.10 Å", "shortest_new_or_shortened_unbridged_contacts_between_the_films_cations": ["Si73–Si101 at 2.30 Å"], "unpaired_electrons_tried_in_either_method": [0, 2], "starts": {"HSE06": 2, "r²SCAN": 33}, "largest_force_ev_per_angstrom": 0.01, "relaxed_positions_of_atoms_that_moved_over_0.15_angstrom": {"N1": [1.36, 4.58, 6.48], "N2": [1.91, 5.64, 3.91], "N6": [7.58, 5.82, 6.38], "N7": [5.06, 1.98, 3.22], "N12": [9.78, 7.46, 6.76], "N18": [10.63, 5.65, 1.84], "N20": [6.76, 8.21, 2.92], "N21": [7.07, 0.64, 7.46], "N24": [5.54, 10.29, 3.37], "N28": [7.96, 9.18, 8.03], "N35": [4.79, 0.41, 0.93], "N37": [10.19, 5.85, 5.02], "N38": [8.49, 10.39, 2.49], "N43": [8.04, 6.37, 1.87], "O45": [4.75, 2.55, 7.38], "O46": [5.54, 7.51, 5.88], "O47": [1.96, 2.68, 8.52], "O49": [7.57, 10.0, 5.15], "O50": [2.89, 5.02, 8.94], "O54": [6.45, 3.46, 5.72], "O55": [5.58, 6.51, 0.77], "O56": [1.42, 6.8, 7.77], "O57": [3.14, 6.54, 5.84], "O58": [8.98, 3.43, 5.83], "O59": [1.85, 8.4, 3.3], "O62": [4.17, 7.55, 3.67], "O65": [9.22, 6.77, 10.33], "Si66": [0.44, 6.15, 6.61], "Si69": [4.46, 0.42, 2.65], "Si72": [10.9, 5.18, 3.56], "Si73": [8.08, 7.15, 3.4], "Si75": [5.04, 8.73, 2.88], "Si81": [7.5, 0.86, 9.2], "Si82": [8.57, 9.76, 0.79], "Si84": [7.71, 4.12, 6.48], "Si93": [2.58, 5.08, 5.39], "Si94": [7.97, 10.4, 6.72], "Si97": [3.95, 7.95, 5.86], "Si100": [2.21, 6.48, 9.14], "Si101": [8.79, 6.67, 5.54], "Si104": [2.65, 7.0, 3.15], "Si106": [7.21, 9.95, 3.54], "Si107": [9.2, 5.75, 0.78], "Si108": [6.85, 7.42, 1.22], "Cl110": [9.86, 8.26, 3.52]}}, {"charge": "−1", "unpaired_electrons": 1, "carriers": "on or beside the defect", "lowest_of_the_charges_tried_at_fermi_levels": "above 3.47 eV", "formation_energy_in_hse06_ev": 5.79, "formation_energy_in_r2scan_ev": 4.81, "correction_included_in_hse06_ev": 0.13, "bonds_of_the_added_Cl": "Si at 2.18 Å", "shortest_new_or_shortened_unbridged_contacts_between_the_films_cations": ["Si73–Si101 at 2.31 Å"], "atoms_with_most_spin": [{"atom": "Si101", "spin": 0.34, "from_the_added_atom_angstrom": 2.8, "bonds": "N at 1.73, N at 1.75, N at 1.80, Si at 2.31 Å"}, {"atom": "Si73", "spin": 0.28, "from_the_added_atom_angstrom": 2.2, "bonds": "N at 1.75, N at 1.83, Cl at 2.18, Si at 2.31 Å"}], "other_minima": [{"uncorrected_energy_over_this_in_hse06_ev": -0.23, "unpaired_electrons": 1, "carriers": "some trapped elsewhere in the film"}, {"uncorrected_energy_over_this_in_hse06_ev": -0.13, "unpaired_electrons": 1, "carriers": "some trapped elsewhere in the film"}], "unpaired_electrons_tried_in_either_method": [1], "starts": {"HSE06": 3, "r²SCAN": 30}, "largest_force_ev_per_angstrom": 0.028, "relaxed_positions_of_atoms_that_moved_over_0.15_angstrom": {"N1": [1.36, 4.58, 6.49], "N2": [1.88, 5.64, 3.9], "N6": [7.6, 5.85, 6.42], "N12": [9.79, 7.42, 6.93], "N18": [10.6, 5.63, 1.81], "N20": [6.76, 8.13, 2.91], "N21": [7.07, 0.63, 7.45], "N24": [5.56, 10.24, 3.36], "N28": [7.97, 9.2, 8.06], "N35": [4.81, 0.39, 0.95], "N37": [10.19, 5.94, 5.09], "N38": [8.49, 10.37, 2.5], "N43": [7.99, 6.32, 1.74], "O46": [5.53, 7.52, 5.88], "O47": [1.97, 2.68, 8.52], "O49": [7.58, 10.03, 5.15], "O54": [6.45, 3.5, 5.69], "O55": [5.54, 6.52, 0.74], "O56": [1.5, 6.8, 7.76], "O57": [3.14, 6.54, 5.82], "O58": [8.98, 3.43, 5.82], "O59": [1.86, 8.41, 3.29], "O62": [4.16, 7.53, 3.67], "O65": [9.23, 6.78, 10.26], "Si66": [0.43, 6.16, 6.66], "Si69": [4.49, 0.39, 2.66], "Si72": [10.82, 5.25, 3.59], "Si73": [8.04, 6.91, 3.39], "Si75": [5.06, 8.68, 2.88], "Si81": [7.5, 0.84, 9.2], "Si82": [8.57, 9.75, 0.79], "Si84": [7.72, 4.16, 6.46], "Si93": [2.56, 5.09, 5.37], "Si94": [7.98, 10.39, 6.72], "Si97": [3.94, 7.95, 5.86], "Si100": [2.22, 6.47, 9.15], "Si101": [8.76, 6.82, 5.58], "Si104": [2.63, 7.0, 3.15], "Si106": [7.23, 9.85, 3.55], "Si107": [9.19, 5.75, 0.71], "Si108": [6.84, 7.4, 1.19], "Cl110": [9.84, 8.14, 3.37]}}], "notes_on_the_results": {"warnings": ["In Si₃N₄, in both HSE06 and r²SCAN, a longer search lowered a few sites of defects in place of N by 2 eV or more, as the network rebonded about them, so these formation energies are the least settled."]}}